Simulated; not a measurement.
{"formula": "V3MnRu2", "space_group": "P4/mmm", "property": "magnetocrystalline anisotropy and orbital moments", "method": {"name": "r²SCAN with spin–orbit coupling, in the projected form, by second variation, summed by tetrahedra", "program": "dft", "known_error": "On 20 ferromagnetic metals in our tests, given their measured structures and orders, it had the measured easy direction for 16 and the anisotropy constant within a factor of two for 10, but another order can reverse its sign. r²SCAN has no unique form for spins that can tilt. On 60 random magnets with small cells, in the DFT code but with smearing, older PAW data and coarser k-meshes, the spin–orbit part in its multicollinear form, which we trust less, differed from the projected form's by a median of 21%, and had the other sign for 6. In the projected form, second variation came within 10% of self-consistent runs for 56 of the 58 of those that had both."}, "notes": ["The anisotropy is for 0 K, and includes the dipolar energy. We haven't tested the orbital moments against measurements.", "The remaining notes are on the crystal's structure and ground state.", "r²SCAN can give a metal moments that are too large, or that the real one lacks, and can choose the wrong order."], "structure": {"cell": {"a": 2.986, "c": 8.942}, "sites": [["V", "1a", 0, 0, 0], ["V", "2g", 0, 0, 0.3385], ["Mn", "1d", 0.5, 0.5, 0.5], ["Ru", "2h", 0.5, 0.5, 0.1674]], "relaxed_in": "r²SCAN", "starting_structure": "a calculated one from the Alexandria database"}, "values": {"anisotropy_constant_MJ_per_m3": -0.4, "anisotropy_energy_meV_per_magnetic_atom": -0.05, "easy_plane_at_right_angles_to": "c", "direction_is_clear_of_the_k_point_error": true, "spin_magnetisation_T": 0.15, "orbital_moments_μB": {"spins along c": {"V1": -0.011, "V2": -0.01, "Mn": 0.013, "Ru": 0.022}, "spins along a": {"V1": -0.009, "V2": -0.015, "Mn": 0.014, "Ru": 0.022}}}, "ground_state": {"method": "r²SCAN", "program": "dft", "energy_above_hull_meV_per_atom": 48, "magnetic_order": "ferrimagnetic"}, "notes_on_the_results": {"notes": ["In the calculated order, spins are opposed in all of the Mn–V2 pairs at 2.56 Å and in none of the V2–V2 pairs at 2.89 Å. An element's sites are numbered as they come in the structure. The real crystal's pattern can be another.", "Spin–orbit coupling is added to the collinear state by second variation. In r²SCAN the spin moments within atomic spheres are V1 0.79, V2 1.42, Mn −2.56, Ru −0.30 μB. The magnetic atoms are taken to be those of V1, V2 and Mn.", "The spins lie in the plane at right angles to c. Along c they cost 0.050 meV per magnetic atom more, so K = −0.40 MJ/m³, to within about 0.04 from the k-points and how they are summed.", "In meV per magnetic atom, the energy along a less that along c is made of −0.0370 from spin–orbit coupling in second variation with smearing, −0.0071 from removing the smearing and −0.0056 from the dipolar fields between the atoms (without a sample's shape). Half the change in each element's spin–orbit energy is V −0.0117, Mn −0.0224, Ru −0.0028. That splits what two elements cause together equally between them, and would add up to the first part if second order were exact.", "Orbital moments are means over a site's atoms, projected on orthogonalised (Löwdin) atomic orbitals, in second variation, and positive where parallel to the atom's spin.", "The anisotropy field 2|K|/M would be 6.8 T, but no field, magnetic hardness or energy product is given as a value where μ₀M is under 0.2 T.", "The dipolar part is summed over the spin density of the run without spin–orbit coupling. It leaves out each atom's field on itself, taking an atom to be all the points that lie nearest to it. With touching spheres as the atoms, it would be −0.005 meV per magnetic atom, in place of −0.006.", "In its projected form, r²SCAN sees the spin density only along the direction that is being tested, so a tilt of the spins away from that direction has no exchange field.", "The finest k-mesh has 3,888 points. The directions' energies are summed on it by tetrahedra, which have no smearing but converge more slowly with the k-mesh. The density, the spin and orbital moments and the elements' shares have a Gaussian smearing of 0.1 eV. The PAW data and the cutoff, of 528 eV, are the defaults of the DFT code."]}, "run_times": {"this_property": ["r²SCAN single point (6 atoms, 486 k-points, spin-polarised): 9 s on 4 vCPUs (Intel Xeon).", "NumPy and SciPy, dipolar sum over the spin density: 2 s on 4 vCPUs (Intel Xeon).", "r²SCAN single point with force-theorem magnetic anisotropy, continued from the converged state (6 atoms, 486 k-points, 3,888-point k-mesh for the non-self-consistent bands, spin-polarised): 77 s on 4 vCPUs (Intel Xeon).", "Together these used 5.9 vCPU-minutes."]}}